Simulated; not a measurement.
{"formula": "RbSbS2", "space_group": "P-1", "property": "point defect", "of": {"defect": "interstitial H"}, "method": {"name": "r²SCAN+rVV10 supercell at one k-point, searched from several starting structures in PBEsol, corrected for its size, and set against HSE06's band edges", "program": "VASP 6.6.1, with our DFT code for the band edges and the permittivity, and pydefect 0.10.1 for the correction", "known_error": "Hydrogen's levels were 0.07 eV from measured ones on average in eight semiconductors; formation energies were 0.5 eV off for Schottky and Frenkel pairs, nearly all in halides, and a like calculation of neutral oxygen vacancies was 0.8 eV off."}, "notes": ["Charges from +1 to −1 were calculated, in a supercell of 48 atoms whose images lie 10.2 Å apart. There, at one mean-value k-point, away from Γ, VASP relaxed eleven defect structures with PBEsol, and then, with r²SCAN+rVV10, the best at each charge that the defect held. A relaxation stops, often at its first step in the second functional, once it is predicted to gain under 4 meV more in the first or 8 meV in the second, and that gain is counted. One that runs out of steps may have up to 50 meV left. The size correction (after Kumagai and Oba) uses a static permittivity of 6 to 46 by axis.", "Only its likeliest places were calculated, so a lower one may have been missed. Only the nearest neighbours are listed, so longer bonds may be left out. HSE06 often makes so wide a gap too narrow, by a few tenths of an eV or, in the widest, by over 2 eV, so levels may lie further from one edge or both than is given, and one just inside the true gap may be missed. The edges' error also passes into the formation energies of charged states, and of those with a shallow or localised carrier.", "The remaining notes are on the crystal's structure and ground state.", "A measured crystal that otherwise matches it is reported with a distortion to a lower symmetry, which the calculated one lacks.", "The gap in r²SCAN+rVV10 is typically 20 to 30% too narrow, by our tests."], "caution": "The crystal's structure or ground state is in some doubt; see the notes after the results.", "values": {"host_band_gap_eV": 2.69, "stable_charges": [1, -1], "transition_levels": [{"charges": "+1/-1", "above_valence_band_eV": 1.6, "below_conduction_band_eV": 1.09}], "formation_energy_with_fermi_level_at_valence_band_top_eV": {"+1": -0.1, "0": 1.77, "-1": 3.1}, "formation_energy_with_fermi_level_in_mid_gap_eV": 1.25, "growth_for_these_energies": {"favours_the_defect": "most", "chemical_potentials_from_elements_at_0_K_eV": {"H": -0.71}, "in_equilibrium_with": ["H₂ gas at 1000 K and 1 bar"]}, "capture_of_a_carrier": {"charge_before": 0, "captures": "electron", "zero_phonon_line_eV": 1.36, "relaxation_energy_eV": 1.14, "mean_phonon_energy_meV": null, "huang_rhys_factor": null, "classical_barrier_to_nonradiative_capture_eV": null, "emission_peak_if_radiative_eV": null, "emission_width_at_300_K_eV": null}}, "structure": {"cell": {"a": 6.45, "b": 6.467, "c": 12.095, "alpha": 101.11, "beta": 99.47, "gamma": 103.97}, "sites": [["Rb", "2i", 0.1702, 0.4361, 0.3466], ["Rb", "2i", 0.2118, 0.8907, 0.0778], ["Sb", "2i", 0.2843, 0.9877, 0.5868], ["Sb", "2i", 0.3051, 0.4161, 0.8463], ["S", "2i", 0.2611, 0.0235, 0.8179], ["S", "2i", 0.2915, 0.3754, 0.6239], ["S", "2i", 0.3056, 0.4226, 0.0922], ["S", "2i", 0.3285, 0.983, 0.3665]], "relaxed_in": "r²SCAN+rVV10", "starting_structure": "a calculated one from the Materials Project"}, "ground_state": {"method": "r²SCAN+rVV10", "program": "our DFT code", "energy_above_hull_meV_per_atom": 0, "magnetic_order": "none"}, "notes_on_the_results": {"notes": ["Aligned by the mean electrostatic potential, HSE06's valence-band top lies 0.31 eV below r²SCAN+rVV10's, and its conduction-band bottom 0.26 eV above r²SCAN+rVV10's, whose gap is 2.13 eV with the supercell's settings. These values leave out spin–orbit coupling, which hardly changes the ground state's gap. Unless it is said below, a deep level stays put while those edges move, so its depth changes by that edge's shift.", "The level (+1/−1) takes more than one electron at once (negative U), and there the charge 0 lies 0.27 eV higher.", "At a charge of +1, it has 1 S at 1.40 Å. At a charge of −1, it has 1 Sb at 1.76 Å, and one S atom has moved 0.8 Å away from it.", "At a charge of 0 the defect can capture an electron from the conduction-band bottom, which frees 1.36 eV. The atoms then rearrange, by 13.0 amu^½ Å in mass-weighted distance, and give 1.14 eV to phonons, so the emission peaks at 0.22 eV. Of that relaxation, 0.23 eV is the correction for the cell's size, mostly for the ions' polarisation beyond it. The motion and its forces are only those within the cell. An atom moves by 1.5 Å or more, so that distance is too long if a like site lies nearer. By the forces that set off that motion, the phonons' mean energy is 12 meV, and so the Huang–Rhys factor is 94. That makes the band 0.28 eV wide at half its height in the cold, and 0.58 eV at 300 K. The two states' parabolas cross 0.01 eV up, which is the classical barrier to capture without light. Any error in HSE06's gap passes into these energies. This capture is at the level (0/−1), 1.33 eV above the valence-band top and 1.36 eV below the conduction-band bottom. That isn't among the levels above, since the state at a charge of 0 misses being stable by 0.27 eV where it comes nearest. In that state, with one unpaired electron and 53% of the atoms' spin on one Sb, it has 1 S at 1.35 Å. One pair of parabolas doesn't describe so long a move, so the phonons' energy, the Huang–Rhys factor and the barrier can't be trusted. By these energies so much of what the capture frees goes to phonons that it would hardly give light, so its peak and width are only for information. The electron is taken from its band's edge, though by this method it first traps itself in this crystal, by perhaps 0.44 eV, which would lower the zero-phonon line by as much. In our tests in GaN, this method's emission peaks were 0.15 to 0.9 eV too low.", "H₂ is taken as no richer than at 1000 K and 1 bar, and all else is at 0 K. Steam and hydrogen's other gaseous compounds are counted only as solids at 0 K, so in a crystal that hydrogen reduces easily the true formation energy is higher. With the Fermi level less than 0.10 eV above the valence-band top its energy is below zero, so it would form until it had pushed the Fermi level back.", "The remaining notes are on the crystal's structure and ground state.", "Only estimates put some other structures of this formula higher, so one may still be lower. They rest partly on a stored DFT result in our DFT code's r²SCAN, shifted by a fit to the scale of our DFT code's r²SCAN+rVV10, and partly on a structure that a learned potential relaxed, and DFT didn't."]}, "run_times": {"this_property": ["Our DFT code, r²SCAN single point (16 atoms, 24 k-points): 12 s on 4 vCPUs (AMD EPYC).", "Our DFT code, r²SCAN single point (16 atoms, 100 k-points): 13 s on 16 vCPUs (AMD EPYC).", "Our DFT code, r²SCAN single point with band energies, 3 runs (16 atoms, 24 k-points): from 10 s (bands at 15 k-points) to 16 s (bands at 109 k-points) on 16 vCPUs (AMD EPYC), summing to 38 s.", "Our DFT code, HSE06 single point with band energies (16 atoms, 24 k-points, bands at 4 k-points): 2.9 min on 32 vCPUs (Intel Xeon).", "Our DFT code, r²SCAN single point with band energies (16 atoms, 50 k-points, bands at 4 k-points): 7 s on 16 vCPUs (AMD EPYC).", "Our DFT code, r²SCAN DFPT Γ-point phonons, permittivity and Born charges with their ground state (16 atoms, 40 k-points, further k-points of its own for the field's response): 43 s on 16 vCPUs (AMD EPYC).", "Our DFT code, r²SCAN DFPT Γ-point phonons with their ground state (16 atoms, 160 k-points): 4.2 min on 16 vCPUs (Intel Xeon).", "pydefect, finite-size charge corrections, 13 runs: 2 to 3 s each on 4 vCPUs, summing to 27 s.", "Its runs, timed or not, include those on the perfect crystal, and any on an element, but not those behind its hull of competing phases."]}}